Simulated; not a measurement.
{"formula": "Zr6N5", "space_group": "C2/m", "property": "relaxed structure and formation energy", "method": {"name": "r²SCAN", "program": "dft", "known_error": "On compounds other than oxides and halides in our tests, it missed measured formation enthalpies by 0.06 eV per atom and volumes by 1.6% on average. Its competing phases and elements may have used any of our builds. Put on one zero, their energies agreed within 0.13 meV per atom in nine of ten, but about one magnetic run in fifty ended in another state."}, "notes": ["A learned potential took the relaxation's first steps, and DFT finished it. No distortion of lower symmetry was looked for, except any that an order of spins or orbitals brings, so the crystal may be unstable against one.", "The hull is built from a list of measured and predicted phases of these elements, in the same method. Most of those were relaxed by a learned potential and then loosely by DFT, which in a few left the potential's cell as it was.", "In our tests the cohesive energies of 22 transition metals missed by 0.4 eV per atom on average, and a compound carries its elements' errors in proportion.", "The states at the Fermi level are averaged over about 0.1 eV.", "A label such as Zr1 counts that element's sites, in the structure's order.", "The formation energy is relative to ω-Zr (lower in r²SCAN than its usual form) and N₂ molecules.", "Our list of phases has no other structure of this formula, so none was compared."], "structure": {"cell": {"a": 5.633, "b": 9.739, "c": 5.622, "beta": 109.63}, "sites": [["Zr", "4i", 0.2413, 0, 0.7581], ["Zr", "8j", 0.2449, 0.1727, 0.2466], ["N", "2a", 0, 0, 0], ["N", "4g", 0, 0.334, 0], ["N", "4h", 0, 0.1644, 0.5]], "relaxed_in": "r²SCAN", "before_relaxation": {"source": "a calculated one, made by putting other elements into a structure from the Materials Project or the Crystallography Open Database and relaxing it with the learned potential PET-OMat", "space_group": "C2/m", "cell": {"a": 5.646, "b": 9.762, "c": 5.637, "beta": 109.66}, "sites": [["Zr", "4i", 0.2407, 0, 0.7613], ["Zr", "8j", 0.2419, 0.1732, 0.2466], ["N", "2a", 0, 0, 0], ["N", "4g", 0, 0.333, 0], ["N", "4h", 0, 0.1657, 0.5]]}}, "values": {"formation_energy_eV_per_atom": -1.797, "energy_above_hull_meV_per_atom": 0, "cohesive_energy_eV_per_atom": 7.08, "band_gap_eV": 0.0, "states_at_fermi_level_per_eV_per_atom": 0.38, "unenhanced_sommerfeld_coefficient_mJ_per_K2_per_mol_of_atoms": 0.89, "density_g_per_cm3": 7.06, "volume_Å3_per_atom": 13.21, "magnetic_order": "none", "dimensions_of_bonding": 3, "is_polar": false, "nearest_neighbours_Å": {"Zr–N": 2.22}, "neighbours": {"Zr1": "5 N (1 at 2.22, 2 at 2.28 and 2 at 2.29 Å) and 12 Zr at 3.19 to 3.36 Å", "Zr2": "5 N at 2.24 to 2.32 Å and 12 Zr at 3.17 to 3.36 Å", "N1": "6 Zr (2 at 2.22 and 4 at 2.32 Å)", "N2": "6 Zr (2 at 2.24, 2 at 2.29 and 2 at 2.31 Å)", "N3": "6 Zr (2 at 2.28 and 4 at 2.29 Å)"}, "lowest_mixture_of_other_formulas": [{"formula": "ZrN", "space_group": "P6_3/mmc", "share_of_atoms": 0.727, "formation_energy_eV_per_atom": -1.953, "structure_is_from": "our own calculations"}, {"formula": "Zr2N", "space_group": "P4_2/mnm", "share_of_atoms": 0.273, "formation_energy_eV_per_atom": -1.38, "structure_is_from": "the Materials Project"}], "energy_above_that_mixture_meV_per_atom": 0}, "notes_on_the_results": {"notes": ["Through its 5 N, each Zr shares edges with 8 Zr, and corners with 9 Zr (Zr–N–Zr 92 to 180°).", "The ZrN in the mixture lies 16 meV per atom below a measured form, which is in space group Fm-3m (COD 1538058).", "The relaxed crystal is itself among the listed phases, one from Alexandria.", "No lower state came from starting with parallel spins."]}, "run_times": {"relaxation_and_ground_state": ["The learned potential PET-MAD, first guess at the structure, which DFT may not use (11 atoms): 21 s on 4 vCPUs (Intel Xeon).", "r²SCAN single point, 3 runs (11 atoms): from 6 s (4×4×4 k-mesh, spin-polarised) to 8 s (240 k-points, spin-polarised, light settings) on 16 vCPUs (AMD EPYC), summing to 21 s.", "r²SCAN single point, 2 runs (11 atoms, 240 k-points, light settings): 6 s and 25 s (spin-polarised) on 4 vCPUs.", "r²SCAN relaxation (11 atoms, 294 k-points, 5 steps): 15 s on 4 vCPUs (AMD EPYC 9R45).", "r²SCAN relaxation (11 atoms, 600 k-points, 5 steps): 12 s on 16 vCPUs (AMD EPYC).", "r²SCAN single point with band energies (11 atoms, 288 k-points, bands at 452 k-points): 12 s on 16 vCPUs (AMD EPYC).", "Together these used 16 vCPU-minutes."]}}